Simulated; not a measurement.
{"formula": "KH2PO4", "space_group": "P2_1", "property": "electric field gradients and quadrupole couplings", "method": {"name": "r²SCAN", "program": "dft", "known_error": "In our tests on 74 crystals, 83 quadrupole couplings of various elements lay typically 10% from the measured ones, and within 25% four times in five, though small ones can be far off."}, "notes": ["The gradients are for atoms at rest. Vzz is the tensor's principal value of largest size. A coupling is the size of eQVzz/h, for the isotope's tabulated quadrupole moment Q (Stone, IAEA, INDC(NDS)-0833, 2021). A site's number counts its element's sites in the structure's order.", "Our tests had no ²H. Where water or a CH₃, NH₃ or NH₄ group turns, a measured coupling is an average, and can be far smaller.", "The remaining notes are on the crystal's structure and ground state.", "The gap in r²SCAN is typically 20 to 30% too narrow, by our tests."], "caution": "Some of these results are doubtful; see the notes after them.", "structure": {"cell": {"a": 7.102, "b": 14.664, "c": 7.46, "beta": 92.23}, "sites": [["K", "2a", 0.0731, 0, 0.3589], ["K", "2a", 0.2028, 0.4692, 0.1242], ["K", "2a", 0.3408, 0.2729, 0.7829], ["K", "2a", 0.3715, 0.7629, 0.729], ["H", "2a", 0.0244, 0.8125, 0.4563], ["H", "2a", 0.0248, 0.6704, 0.9377], ["H", "2a", 0.071, 0.0968, 0.7656], ["H", "2a", 0.2362, 0.862, 0.0639], ["H", "2a", 0.3, 0.6091, 0.4382], ["H", "2a", 0.3282, 0.1555, 0.3939], ["H", "2a", 0.4227, 0.0887, 0.0855], ["H", "2a", 0.4445, 0.9414, 0.5824], ["P", "2a", 0.1248, 0.2511, 0.2728], ["P", "2a", 0.177, 0.7413, 0.2366], ["P", "2a", 0.2908, 0.0049, 0.8732], ["P", "2a", 0.4109, 0.5078, 0.6388], ["O", "2a", 0.0084, 0.6712, 0.8026], ["O", "2a", 0.0034, 0.3228, 0.3585], ["O", "2a", 0.0383, 0.8125, 0.316], ["O", "2a", 0.0656, 0.6642, 0.145], ["O", "2a", 0.1552, 0.0468, 0.721], ["O", "2a", 0.1799, 0.9601, 0.0183], ["O", "2a", 0.2383, 0.2032, 0.4355], ["O", "2a", 0.2528, 0.2842, 0.1327], ["O", "2a", 0.2767, 0.5437, 0.4787], ["O", "2a", 0.279, 0.7959, 0.0858], ["O", "2a", 0.297, 0.464, 0.7788], ["O", "2a", 0.3203, 0.708, 0.3762], ["O", "2a", 0.3996, 0.0912, 0.9516], ["O", "2a", 0.4241, 0.9423, 0.7805], ["O", "2a", 0.4612, 0.9326, 0.4478], ["O", "2a", 0.4646, 0.0873, 0.2957]], "relaxed_in": "r²SCAN", "starting_structure": "a measured one, of the deuterated compound, from the Crystallography Open Database"}, "values": {"sites": {"K1": {"Vzz_1e21_V_per_m2": 1.0, "asymmetry": 0.85, "Vzz_axis": "at 76° to its shortest bond (to O)", "isotope": "39K", "quadrupole_coupling_size_MHz": 1.46, "highest_NQR_line_MHz": 0.815}, "K2": {"Vzz_1e21_V_per_m2": 0.91, "asymmetry": 0.34, "Vzz_axis": "at 71° to its shortest bond (to O)", "isotope": "39K", "quadrupole_coupling_size_MHz": 1.33, "highest_NQR_line_MHz": 0.678}, "K3": {"Vzz_1e21_V_per_m2": 1.12, "asymmetry": 0.68, "Vzz_axis": "at 82° to its shortest bond (to O)", "isotope": "39K", "quadrupole_coupling_size_MHz": 1.64, "highest_NQR_line_MHz": 0.878}, "K4": {"Vzz_1e21_V_per_m2": 1.65, "asymmetry": 0.83, "Vzz_axis": "at 61° to its shortest bond (to O)", "isotope": "39K", "quadrupole_coupling_size_MHz": 2.41, "highest_NQR_line_MHz": 1.34}, "H1": {"Vzz_1e21_V_per_m2": 1.44, "asymmetry": 0.12, "isotope": "2H", "quadrupole_coupling_size_MHz": 0.1, "highest_NQR_line_MHz": 0.078}, "H2": {"Vzz_1e21_V_per_m2": 2.42, "asymmetry": 0.11, "isotope": "2H", "quadrupole_coupling_size_MHz": 0.167, "highest_NQR_line_MHz": 0.13}, "H3": {"Vzz_1e21_V_per_m2": 2.37, "asymmetry": 0.11, "isotope": "2H", "quadrupole_coupling_size_MHz": 0.164, "highest_NQR_line_MHz": 0.127}, "H4": {"Vzz_1e21_V_per_m2": 2.01, "asymmetry": 0.17, "isotope": "2H", "quadrupole_coupling_size_MHz": 0.139, "highest_NQR_line_MHz": 0.11}, "H5": {"Vzz_1e21_V_per_m2": 2.12, "asymmetry": 0.16, "isotope": "2H", "quadrupole_coupling_size_MHz": 0.146, "highest_NQR_line_MHz": 0.116}, "H6": {"Vzz_1e21_V_per_m2": 2.55, "asymmetry": 0.09, "isotope": "2H", "quadrupole_coupling_size_MHz": 0.176, "highest_NQR_line_MHz": 0.136}, "H7": {"Vzz_1e21_V_per_m2": 2.5, "asymmetry": 0.12, "isotope": "2H", "quadrupole_coupling_size_MHz": 0.173, "highest_NQR_line_MHz": 0.135}, "H8": {"Vzz_1e21_V_per_m2": 2.04, "asymmetry": 0.13, "isotope": "2H", "quadrupole_coupling_size_MHz": 0.141, "highest_NQR_line_MHz": 0.11}, "P1": {"Vzz_1e21_V_per_m2": -5.0, "asymmetry": 0.58}, "P2": {"Vzz_1e21_V_per_m2": -3.19, "asymmetry": 1.0}, "P3": {"Vzz_1e21_V_per_m2": -3.96, "asymmetry": 0.72}, "P4": {"Vzz_1e21_V_per_m2": -4.65, "asymmetry": 0.65}, "O1": {"Vzz_1e21_V_per_m2": 11.1, "asymmetry": 0.79, "isotope": "17O", "quadrupole_coupling_size_MHz": 6.88, "highest_NQR_line_MHz": 1.89}, "O2": {"Vzz_1e21_V_per_m2": 8.22, "asymmetry": 0.35, "isotope": "17O", "quadrupole_coupling_size_MHz": 5.09, "highest_NQR_line_MHz": 1.49}, "O3": {"Vzz_1e21_V_per_m2": 10.8, "asymmetry": 0.68, "isotope": "17O", "quadrupole_coupling_size_MHz": 6.67, "highest_NQR_line_MHz": 1.86}, "O4": {"Vzz_1e21_V_per_m2": 8.41, "asymmetry": 0.39, "isotope": "17O", "quadrupole_coupling_size_MHz": 5.21, "highest_NQR_line_MHz": 1.52}, "O5": {"Vzz_1e21_V_per_m2": 11.1, "asymmetry": 0.83, "isotope": "17O", "quadrupole_coupling_size_MHz": 6.89, "highest_NQR_line_MHz": 1.87}, "O6": {"Vzz_1e21_V_per_m2": 8.11, "asymmetry": 0.26, "isotope": "17O", "quadrupole_coupling_size_MHz": 5.02, "highest_NQR_line_MHz": 1.49}, "O7": {"Vzz_1e21_V_per_m2": 11.2, "asymmetry": 0.81, "isotope": "17O", "quadrupole_coupling_size_MHz": 6.95, "highest_NQR_line_MHz": 1.9}, "O8": {"Vzz_1e21_V_per_m2": 7.54, "asymmetry": 0.17, "isotope": "17O", "quadrupole_coupling_size_MHz": 4.67, "highest_NQR_line_MHz": 1.39}, "O9": {"Vzz_1e21_V_per_m2": 11.2, "asymmetry": 0.72, "isotope": "17O", "quadrupole_coupling_size_MHz": 6.96, "highest_NQR_line_MHz": 1.93}, "O10": {"Vzz_1e21_V_per_m2": 11.5, "asymmetry": 0.73, "isotope": "17O", "quadrupole_coupling_size_MHz": 7.13, "highest_NQR_line_MHz": 1.97}, "O11": {"Vzz_1e21_V_per_m2": 7.63, "asymmetry": 0.12, "isotope": "17O", "quadrupole_coupling_size_MHz": 4.72, "highest_NQR_line_MHz": 1.41}, "O12": {"Vzz_1e21_V_per_m2": 8.12, "asymmetry": 0.15, "isotope": "17O", "quadrupole_coupling_size_MHz": 5.03, "highest_NQR_line_MHz": 1.5}, "O13": {"Vzz_1e21_V_per_m2": 11.3, "asymmetry": 0.81, "isotope": "17O", "quadrupole_coupling_size_MHz": 6.98, "highest_NQR_line_MHz": 1.91}, "O14": {"Vzz_1e21_V_per_m2": 8.32, "asymmetry": 0.26, "isotope": "17O", "quadrupole_coupling_size_MHz": 5.15, "highest_NQR_line_MHz": 1.52}, "O15": {"Vzz_1e21_V_per_m2": 10.9, "asymmetry": 0.77, "isotope": "17O", "quadrupole_coupling_size_MHz": 6.72, "highest_NQR_line_MHz": 1.85}, "O16": {"Vzz_1e21_V_per_m2": 8.39, "asymmetry": 0.33, "isotope": "17O", "quadrupole_coupling_size_MHz": 5.19, "highest_NQR_line_MHz": 1.52}}}, "ground_state": {"method": "r²SCAN", "program": "dft", "energy_above_hull_meV_per_atom": 0, "magnetic_order": "none"}, "notes_on_the_results": {"notes": ["Where the asymmetry is near 1, Vzz's sign and axis say little."]}, "run_times": {"this_property": ["r²SCAN single point with electric field gradients (64 atoms, 48 k-points): 16 s on 16 vCPUs (AMD EPYC)."]}}